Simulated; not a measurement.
{"step": "Hf(CH3O)(MeCp)2(CH3)* → Hf(CH3O)(MeCp)(CH3)* + (MeCp)*", "abbreviations": {"MeCp": "methylcyclopentadienyl, C6H7"}, "face": "HfSi(210)", "about": "Part of a network of reactions for the thermal atomic layer deposition of HfSi on itself. The slab was cut from the crystal at rev-vdW-DF2's lattice (a = 6.878, b = 3.778, c = 5.234 Å), and is 6.0 Å thick, with its lowest 42% of atoms held and Si outermost. In rev-vdW-DF2 it had the lowest surface energy of 39 endings of 9 low-index faces that aren't polar, each in its smallest cell, at chemical potentials midway between those of the film's equilibria with its two neighbouring solids. In rev-vdW-DF2's tests of this slab with Cl, CO and an adatom, a finer k-mesh than the energies' moved an energy of adsorption by up to 0.004 eV (0.2%), a wider cell (where the site was the same) by 0.009 eV (0.5%), and more held layers by 0.07 eV (4.1%), where the percentages are of those energies' mean size.", "method": "Plane-wave PAW DFT in our DFT code. rev-vdW-DF2 made the structures and vibrations, from starts that learned potentials proposed, and r²SCAN+rVV10, optB88-vdW and RPBE are single points on those structures. optB88-vdW is close kin to rev-vdW-DF2, so their agreement shows little, and RPBE has no dispersion, so it binds large fragments too weakly. A star marks what is adsorbed. Each fragment is alone in its cell on a clean face, where a film that grows is crowded and rough. Energies are electronic, with no zero-point energy unless they say so. The slab is Hf48Si48, with its lowest 40 atoms held, in a cell of 2.14 nm² by 25 Å, with a dipole correction. Its k-mesh is 2×2 shifted for structures and 2×2 shifted for energies, which are extrapolated from a Gaussian smearing of 0.2 eV. Each energy had a search for lower electronic states. rev-vdW-DF2's also tested for a magnet, and the other methods have spin only where it found one. Wavenumbers are with the slab held still, so by the reduced mass the stretch of a bond to one of its atoms is too low, by up to about half where that atom is much the lighter. Reactants and products are each at their lowest found, and apart, from runs that aren't among those timed here. For a metal complex that any cycle doses, a whole silane, H2, O2, O3 and N2O, that is only among the forms in which it lands from the gas. Free molecules and solids were relaxed in rev-vdW-DF2 too, in cells and meshes of their own, and each method has one cutoff for them and the slab. Atoms count as bonded within 1.22 times the sum of their covalent radii plus 0.1 Å, and hollows of different stacking aren't told apart.", "search": "The learned potential PET-MAD began 32 scans, and refined the lowest, which it also tried at 24 other places. Another learned potential climbed from 32 copies of the lowest tops. DFT tried 1 of the lowest paths, and a lower one may exist. Moves between sites and conformers are taken to be faster than the step. One calculator jumped between all these structures, which is the likely cause of any warning on its trajectory's energy.", "known_errors": ["Against 15 barriers of small molecules on Ru, Rh, Ir and NiAl, derived from measurements (three are those of functionals that match molecular beams, one of them RPBE), the mean absolute error was 0.41 eV (46% of the mean size) in rev-vdW-DF2, 0.50 (55%) in r²SCAN+rVV10, 0.35 (39%) in optB88-vdW and 0.16 (18%) in RPBE. On average rev-vdW-DF2 put the 7 from the gas 0.56 eV (77%) too low, the 5 splittings on the surface 0.29 eV (31%) too low and the 3 recombinations 0.28 eV (22%) too high. In rev-vdW-DF2, 29 differences between them of over 0.2 eV (0.87 on average) were 58% off, and 86% had the right sign. So rev-vdW-DF2 missed our pass mark (0.2 eV and 25%, with differences under 50% off and 85% right in sign). RPBE met it. Trends between faces are barely tested. No measured case had a halogen, a precursor or a large ligand, or was on Mo or a silicide.", "In all 26 whole reactions that were checked against tabulated enthalpies (of metal halides, carbonyls and RuO₄), all four methods put the way from the gaseous precursor to the film too far uphill, by a mean 1.6 to 1.9 eV a molecule (47% to 57% of the mean size). Their spread doesn't show this error, and how it's shared among the steps is unknown.", "A random 162 steps were searched again on PET-MAD alone, about three times as hard and from another seed. In rev-vdW-DF2 its top was over 0.1 eV lower (about 14% of a typical barrier) in 24, and that much higher in 11. Only 10 of the lower ones were converged saddles that lead to the products, and those were at most 0.5 eV lower.", "As a test of the program alone, VASP made r²SCAN+rVV10 single points on the same structures for 1099 steps of smaller fragments without spin. Its barriers differed from our DFT code's by a mean 0.004 eV (0.6% of their mean size), and by at most 0.03."], "outcome": "The top is a saddle that was converged on DFT's forces, with a negative curvature along its mode. DFT relaxations from its two sides gave the structures before and after it. Those could stop at 0.05 eV/Å, so either may be a shelf and no true minimum. It's the highest point of a path of several stages, not all of which DFT followed.", "top_above_the_reactants_eV": {"rev-vdW-DF2": 0.99, "r²SCAN+rVV10": 1.06, "optB88-vdW": 0.94, "RPBE": 1.01, "range": "0.12 eV, 12% of their mean size (0.12 eV without RPBE)"}, "top_above_the_free_molecule_eV": {"rev-vdW-DF2": -0.91, "r²SCAN+rVV10": -1.02, "optB88-vdW": -1.1, "RPBE": 1.3, "range": "2.40 eV, 222% of their mean size (0.19 eV without RPBE)", "signs": "differ, but only by RPBE's"}, "reaction_energy_eV": {"rev-vdW-DF2": -1.18, "r²SCAN+rVV10": -1.12, "optB88-vdW": -1.06, "RPBE": -1.05, "range": "0.13 eV, 12% of their mean size (0.12 eV without RPBE)", "signs": "agree"}, "rates": {"about": "By transition-state theory, at kT/h over the highest in free energy of the top and the two sides, with no tunnelling, diffusion or count of equivalent paths. Where two fragments meet, a constant is per site, and is to be multiplied by both coverages. The adsorbate's atoms vibrate harmonically on a rigid slab, with imaginary modes and those under 50 cm⁻¹ raised to that, which understates the entropy of what is loosely bound.", "°C": [200, 300, 400], "forward": {"rev-vdW-DF2_zero_point_change_to_the_top_eV": -0.16, "rev-vdW-DF2_prefactor_over_the_top_at_300_°C_per_s": "1.2e+14", "log10_rate_constant_per_s": {"rev-vdW-DF2": [5.1, 6.8, 7.9], "r²SCAN+rVV10": [4.3, 6.1, 7.4], "optB88-vdW": [5.5, 7.1, 8.3], "RPBE": [4.9, 6.6, 7.8], "range": [1.2, 1.0, 0.9], "range_without_RPBE": [1.2, 1.0, 0.9]}}, "backward": {"rev-vdW-DF2_zero_point_change_to_the_top_eV": -0.06, "rev-vdW-DF2_prefactor_over_the_top_at_300_°C_per_s": "5.7e+12", "log10_rate_constant_per_s": {"rev-vdW-DF2": [-9.8, -5.8, -3.0], "r²SCAN+rVV10": [-9.9, -5.9, -3.1], "optB88-vdW": [-8.0, -4.3, -1.8], "RPBE": [-8.5, -4.8, -2.1], "range": [1.9, 1.6, 1.3], "range_without_RPBE": [1.9, 1.6, 1.3]}}, "from_the_gas": {"about": "Of an ideal gas that is trapped at every collision, and then either leaves or takes this step, on 15 sites a nm².", "collisions_per_site_and_s_at_10_Pa": [4100.0, 3700.0, 3500.0], "log10_chance_per_collision": {"rev-vdW-DF2": [0.0, 0.0, -0.2], "r²SCAN+rVV10": [0.0, 0.0, 0.0], "optB88-vdW": [0.0, 0.0, 0.0], "RPBE": [-20.5, -18.0, -16.3], "range": [20.5, 18.0, 16.3], "range_without_RPBE": [0.0, 0.0, 0.2]}}}, "in_rev-vdW-DF2": {"apart": {"Hf(CH3O)(MeCp)2(CH3)*": "Hf to 1 Hf and 1 Si; C to 1 Hf; H to 1 Hf (×2); O to 1 Hf", "Hf(CH3O)(MeCp)(CH3)*": "Hf to 3 Hf and 2 Si; H to 1 Hf; O to 1 Hf", "(MeCp)*": "C to 1 Hf (×5)"}, "along_the_path": {"before": {"eV_against_the_top_on_the_structures_mesh": -0.15, "parting_Hf1–C15_Å": 2.52, "bonded": "Hf to 2 Hf and 1 Si; H to 1 Hf; C to 1 Hf; O to 1 Hf"}, "top": {"eV_against_the_top_on_the_structures_mesh": 0.0, "parting_Hf1–C15_Å": 3.22, "bonded": "Hf to 2 Hf and 1 Si; C to 1 Hf; O to 1 Hf"}, "after": {"eV_against_the_top_on_the_structures_mesh": -1.25, "parting_Hf1–C15_Å": 4.51, "bonded": "Hf to 1 Hf and 1 Si; C to 1 Hf (×5); O to 1 Hf"}}, "at_the_top": {"bonds_to_the_slab_Å": {"Hf1–Si(s)": [2.56], "Hf1–Hf(s)": [3.35, 3.75], "C11–Hf(s)": [2.44], "O36–Hf(s)": [2.15]}, "own_bonds_Å": {"Hf1–C2": 2.27, "C6–C10": 1.5, "C10–C11": 1.45, "C11–C13": 1.44, "C13–C15": 1.41, "C10–C17": 1.39, "C15–C17": 1.42, "Hf1–C23": 2.51, "C19–C23": 1.5, "Hf1–C24": 2.5, "C23–C24": 1.42, "Hf1–C26": 2.5, "C24–C26": 1.42, "Hf1–C28": 2.5, "C26–C28": 1.41, "Hf1–C30": 2.48, "C23–C30": 1.43, "C28–C30": 1.42, "Hf1–O36": 2.11, "C32–O36": 1.44}, "bader_charge_e": -0.47, "bader_charges_e": {"Hf1": 1.95, "C2": -0.5, "C6": 0.03, "C10": -0.03, "C11": -0.31, "C13": -0.11, "C15": -0.1, "C17": -0.05, "C19": 0.03, "C23": -0.12, "C24": -0.18, "C26": -0.14, "C28": -0.14, "C30": -0.18, "C32": 0.47, "O36": -1.21}, "work_function_eV": {"clean": 4.4, "with_it": 3.93}, "d_band_centre_of_the_bonded_atoms_when_clean_eV": 1.4, "largest_move_of_a_slab_atom_Å": 0.32, "wavenumbers_cm-1": "51i 33 46 50 56 74 76 80 90 116 120 138 142 149 156 178 187 202 208 228 250 271 274 289 323 332 339 344 361 401 409 465 520 587 594 598 607 617 625 658 706 761 787 799 801 833 841 851 888 905 921 956 965 987 992 1004 1018 1020 1024 1039 1050 1061 1127 1145 1154 1180 1219 1220 1231 1305 1329 1340 1353 1363 1369 1373 1386 1389 1395 1412 1416 1425 1426 1430 1442 1447 1475 1477 2742 2827 2882 2915 2920 2924 2958 2976 2991 2995 2999 3003 3011 3025 3098 3120 3127 3128 3147 3149", "structure_Å": "Hf1 0.00 0.00 2.28; C2 2.24 -0.37 2.30; H3 2.61 -0.65 3.31; H4 2.63 -1.16 1.63; H5 2.82 0.55 2.05; C6 -0.52 -6.54 2.85; H7 -1.19 -6.73 1.98; H8 -1.15 -6.57 3.75; H9 0.18 -7.39 2.89; C10 0.20 -5.23 2.77; C11 1.55 -4.98 2.30; H12 2.33 -5.75 2.30; C13 1.84 -3.60 2.60; H14 2.82 -3.14 2.56; C15 0.68 -3.02 3.15; H16 0.64 -2.04 3.65; C17 -0.32 -4.03 3.25; H18 -1.31 -3.91 3.68; C19 -3.00 1.60 3.32; H20 -3.27 1.39 2.27; H21 -3.56 0.90 3.96; H22 -3.37 2.62 3.54; C23 -1.53 1.52 3.57; C24 -0.85 0.70 4.52; H25 -1.33 -0.02 5.19; C26 0.53 1.02 4.50; H27 1.31 0.56 5.11; C28 0.73 2.03 3.53; H29 1.68 2.49 3.25; C30 -0.53 2.33 2.94; H31 -0.72 3.07 2.17; C32 -2.75 -1.67 2.79; H33 -3.70 -1.16 2.58; H34 -2.46 -1.51 3.84; H35 -2.89 -2.75 2.61; O36 -1.72 -1.18 1.92; Hf(s) 1.45 -1.54 -0.83; Hf(s) -1.88 -1.18 -0.23; Si(s) 0.03 0.74 -0.17; Hf(s) 1.82 -4.80 -0.12"}}, "notes": ["Whatever has over nine atoms other than H is in a wider cell than the rest. Each energy is taken against its own cell's clean slab.", "In RPBE the reactant lies above the free molecule at this structure, so that method's rates here mean little."], "run_times": ["a search for a fragment's poses with the learned potential PET-MAD (132 atoms): 1,564 s on 16 vCPUs (AMD EPYC).", "a search for a step's saddles with the learned potential PET-MAD (132 atoms): 3,939 s on 16 vCPUs (Intel Xeon).", "rev-vdW-DF2 search for a saddle and its ends in our DFT code, with the learned potential PET-MAD choosing the steps, 2 runs (132 atoms): 794 to 1,742 s each on 16 vCPUs (AMD EPYC, Intel Xeon).", "rev-vdW-DF2 relaxation of a slab in our DFT code (96 atoms): 89 s on 16 vCPUs (AMD EPYC).", "rev-vdW-DF2 single point on a slab in our DFT code, with a search for lower electronic states, 3 runs (96 to 132 atoms): 130 to 438 s each on 16 vCPUs (AMD EPYC, Intel Xeon).", "r²SCAN+rVV10 single point on a slab in our DFT code, with a search for lower electronic states, 2 runs (96 to 132 atoms): 219 to 327 s each on 16 vCPUs (AMD EPYC, Intel Xeon).", "optB88-vdW single point on a slab in our DFT code, with a search for lower electronic states, 2 runs (96 to 132 atoms): 138 to 152 s each on 16 vCPUs (Intel Xeon).", "RPBE single point on a slab in our DFT code, with a search for lower electronic states, 2 runs (96 to 132 atoms): 66 to 160 s each on 16 vCPUs (AMD EPYC, Intel Xeon).", "searches for saddles and their ends with a learned potential, and not DFT (132 atoms): 40 s on one shared H100.", "rev-vdW-DF2 force constants of an adsorbate by finite differences in our DFT code, 6 runs (132 atoms): 1,514 to 5,091 s each on 16 vCPUs (AMD EPYC, Intel Xeon)."]}